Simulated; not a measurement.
{"material": "amorphous Si₀.₈Ta₀.₂O₂.₁ on 4H-SiC", "family": "amorphous insulators on GaN and silicon carbide", "design": {"channel": "4H-SiC", "host": "Si", "guest": "Ta", "share": 0.2, "nitrogen": 0}, "what": "one periodic stack of amorphous Si₀.₈Ta₀.₂O₂.₁ and 4H-SiC(0001), with two interfaces", "formula": "Ta6C120H24O75Si144", "method": "Quenched from the melt with the learned potential PET-MAD, and partly relaxed in r²SCAN with the channel's inner planes held. The barriers use this stack's line-up, HSE06 edges for the channel, and dielectric-dependent PBE0 edges for the vibrating glass. The channel is two mirrored halves, whose backs are capped with hydrogen and face each other across a gap.", "check_against_measurements": {"summary": "Barriers for holes were compared with 18 photoemission values from three groups, mostly of simple oxides on GaN. A change of insulator within one group's values was 0.63 eV off, against 1.03 eV for predicting no change, but among the metal oxides alone it was hardly better than predicting no change. Barriers for electrons failed the same check (1.6 eV off, no better than no change), and oxynitrides, the interface's own dipole and the other properties are unchecked.", "properties": {"barrier for holes": {"bar": "missed, with an error in a change of 0.63 eV, where 0.5 was allowed and predicting no change gives 1.03", "least_change_taken_as_resolved": "0.65 eV"}}, "failed": {"barrier for electrons": "an error in a change of 1.63 eV, against a bar of 0.50 and 1.60 for predicting no change"}}, "known_limit": "Against 12 measured cases on GaN and SiC, ten of this method's conduction edges were within about 0.8 eV, as often high as low. MgO's was about 3 eV too low, and that of an oxide of Al and Ti 1.5 eV too high. So a change in the barrier for electrons between insulators was no better than predicting none.", "caveats": ["By our own rule, a cell is partly crystallised if its cations' strongest Bragg peak is over half a perfect crystal's. Glassy ones have 0.15 to 0.4 of it, and some lie between.", "The hybrid's gaps of these glasses can miss those of real films by about 2 eV either way. Silica's is 9.9 eV against a measured 8.9 (Afanas'ev and Stesmans, 2000), and MgO's barriers on GaN are 2.3 eV for holes and 0.1 for electrons, against a measured 1.2 and 2.8 (Supardan and colleagues, 2019)."], "against_photoemission": "This very pair wasn't compared. In the check's SiO₂ on 4H-SiC, the insulator's conduction edge over the channel's valence edge is 0.13 eV above one group's measured value, and the barrier for holes is 0.88 eV above one group's measured value. This design may miss by another amount.", "quench_ps": 13.8, "partly_crystallised": false, "strongest_bragg_peak_of_the_cations": 0.279, "barriers_ev": {"electrons": 1.812, "holes": 3.297}, "r2scan_gap_at_one_k_point_ev": 2.964, "largest_force_left_ev_angstrom": 0.07, "structure_from_learned_potential": {"lattice_angstrom": [[9.228, 5.328, 0.0], [-9.228, 5.328, 0.0], [0.0, 0.0, 44.362]], "sites_fractional": [["Si", 0.9985, 0.5051, 0.6196], ["Si", 0.1685, 0.8372, 0.6183], ["Si", 0.0013, 0.0025, 0.6174], ["Si", 0.1786, 0.3434, 0.6197], ["Si", 0.3401, 0.6705, 0.6175], ["Si", 0.3348, 0.1682, 0.6184], ["Si", 0.5052, 0.5067, 0.6163], ["Si", 0.6683, 0.8432, 0.6189], ["Si", 0.5015, 0.0043, 0.6165], ["Si", 0.6698, 0.3393, 0.617], ["Si", 0.8356, 0.6716, 0.6163], ["Si", 0.8345, 0.1712, 0.6184], ["C", 0.1686, 0.6692, 0.6055], ["C", 0.3344, 0.0027, 0.6036], ["C", 0.169, 0.1712, 0.6046], ["C", 0.3378, 0.5046, 0.6023], ["C", 0.5025, 0.8382, 0.6029], ["C", 0.5007, 0.3352, 0.6041], ["C", 0.6707, 0.6763, 0.6039], ["C", 0.8364, 0.0052, 0.604], ["C", 0.6692, 0.1719, 0.6031], ["C", 0.8355, 0.5043, 0.6023], ["C", 0.0028, 0.8372, 0.6032], ["C", 0.0047, 0.3388, 0.6066], ["Si", 0.1666, 0.6668, 0.5618], ["Si", 0.3333, 0.0003, 0.561], ["Si", 0.1671, 0.1678, 0.5615], ["Si", 0.3337, 0.5005, 0.5607], ["Si", 0.5005, 0.8338, 0.5609], ["Si", 0.4997, 0.3331, 0.5612], ["Si", 0.6672, 0.669, 0.5611], ["Si", 0.8336, 0.0006, 0.5612], ["Si", 0.6672, 0.1677, 0.5609], ["Si", 0.8339, 0.5005, 0.5606], ["Si", 0.0005, 0.8339, 0.5609], ["Si", 0.001, 0.3345, 0.5621], ["C", 0.1667, 0.5, 0.5469], ["C", 0.3333, 0.8333, 0.5469], ["C", 0.1667, 1.0, 0.5469], ["C", 0.3333, 0.3333, 0.5469], ["C", 0.5, 0.6667, 0.5469], ["C", 0.5, 0.1667, 0.5469], ["C", 0.6667, 0.5, 0.5469], ["C", 0.8333, 0.8333, 0.5469], ["C", 0.6667, 1.0, 0.5469], ["C", 0.8333, 0.3333, 0.5469], ["C", 0.0, 0.6667, 0.5469], ["C", 0.0, 0.1667, 0.5469], ["Si", 0.1667, 0.5, 0.5042], ["Si", 0.3333, 0.8333, 0.5042], ["Si", 0.1667, 1.0, 0.5042], ["Si", 0.3333, 0.3333, 0.5042], ["Si", 0.5, 0.6667, 0.5042], ["Si", 0.5, 0.1667, 0.5042], ["Si", 0.6667, 0.5, 0.5042], ["Si", 0.8333, 0.8333, 0.5042], ["Si", 0.6667, 1.0, 0.5042], ["Si", 0.8333, 0.3333, 0.5042], ["Si", 0.0, 0.6667, 0.5042], ["Si", 0.0, 0.1667, 0.5042], ["C", 0.1667, 0.6667, 0.49], ["C", 0.3333, 0.0, 0.49], ["C", 0.1667, 0.1667, 0.49], ["C", 0.3333, 0.5, 0.49], ["C", 0.5, 0.8333, 0.49], ["C", 0.5, 0.3333, 0.49], ["C", 0.6667, 0.6667, 0.49], ["C", 0.8333, 0.0, 0.49], ["C", 0.6667, 0.1667, 0.49], ["C", 0.8333, 0.5, 0.49], ["C", 0.0, 0.8333, 0.49], ["C", 0.0, 0.3333, 0.49], ["Si", 0.1667, 0.6667, 0.4475], ["Si", 0.3333, 0.0, 0.4475], ["Si", 0.1667, 0.1667, 0.4475], ["Si", 0.3333, 0.5, 0.4475], ["Si", 0.5, 0.8333, 0.4475], ["Si", 0.5, 0.3333, 0.4475], ["Si", 0.6667, 0.6667, 0.4475], ["Si", 0.8333, 0.0, 0.4475], ["Si", 0.6667, 0.1667, 0.4475], ["Si", 0.8333, 0.5, 0.4475], ["Si", 0.0, 0.8333, 0.4475], ["Si", 0.0, 0.3333, 0.4475], ["C", 1.0, 0.5, 0.4334], ["C", 0.1667, 0.8333, 0.4334], ["C", 0.0, 0.0, 0.4334], ["C", 0.1667, 0.3333, 0.4334], ["C", 0.3333, 0.6667, 0.4334], ["C", 0.3333, 0.1667, 0.4334], ["C", 0.5, 0.5, 0.4334], ["C", 0.6667, 0.8333, 0.4334], ["C", 0.5, 1.0, 0.4334], ["C", 0.6667, 0.3333, 0.4334], ["C", 0.8333, 0.6667, 0.4334], ["C", 0.8333, 0.1667, 0.4334], ["Si", 1.0, 0.5, 0.3907], ["Si", 0.1667, 0.8333, 0.3907], ["Si", 0.0, 0.0, 0.3907], ["Si", 0.1667, 0.3333, 0.3907], ["Si", 0.3333, 0.6667, 0.3907], ["Si", 0.3333, 0.1667, 0.3907], ["Si", 0.5, 0.5, 0.3907], ["Si", 0.6667, 0.8333, 0.3907], ["Si", 0.5, 1.0, 0.3907], ["Si", 0.6667, 0.3333, 0.3907], ["Si", 0.8333, 0.6667, 0.3907], ["Si", 0.8333, 0.1667, 0.3907], ["C", 0.1667, 0.6667, 0.3765], ["C", 0.3333, 0.0, 0.3765], ["C", 0.1667, 0.1667, 0.3765], ["C", 0.3333, 0.5, 0.3765], ["C", 0.5, 0.8333, 0.3765], ["C", 0.5, 0.3333, 0.3765], ["C", 0.6667, 0.6667, 0.3765], ["C", 0.8333, 0.0, 0.3765], ["C", 0.6667, 0.1667, 0.3765], ["C", 0.8333, 0.5, 0.3765], ["C", 0.0, 0.8333, 0.3765], ["C", 0.0, 0.3333, 0.3765], ["H", 0.1667, 0.6667, 0.3524], ["H", 0.3333, 0.0, 0.3524], ["H", 0.1667, 0.1667, 0.3524], ["H", 0.3333, 0.5, 0.3524], ["H", 0.5, 0.8333, 0.3524], ["H", 0.5, 0.3333, 0.3524], ["H", 0.6667, 0.6667, 0.3524], ["H", 0.8333, 0.0, 0.3524], ["H", 0.6667, 0.1667, 0.3524], ["H", 0.8333, 0.5, 0.3524], ["H", 0.0, 0.8333, 0.3524], ["H", 0.0, 0.3333, 0.3524], ["Si", 0.9973, 0.5039, 0.9988], ["Si", 0.1599, 0.8305, 0.9995], ["Si", 0.9968, 0.0011, 0.9998], ["Si", 0.1615, 0.3305, 0.9992], ["Si", 0.3306, 0.6619, 0.9975], ["Si", 0.3306, 0.1663, 0.0013], ["Si", 0.4997, 0.5006, 0.0012], ["Si", 0.6653, 0.8323, 0.0012], ["Si", 0.4957, 0.0005, 0.9997], ["Si", 0.6617, 0.3308, 0.0006], ["Si", 0.8279, 0.6664, 0.0029], ["Si", 0.8318, 0.1665, 0.0], ["C", 0.1664, 0.6665, 0.0132], ["C", 0.3281, 0.9971, 0.0142], ["C", 0.164, 0.1664, 0.0142], ["C", 0.3296, 0.4971, 0.013], ["C", 0.4959, 0.832, 0.0123], ["C", 0.4975, 0.3333, 0.0151], ["C", 0.6627, 0.6665, 0.0167], ["C", 0.831, 0.0002, 0.0146], ["C", 0.6648, 0.1651, 0.0141], ["C", 0.8298, 0.4984, 0.014], ["C", 0.997, 0.8346, 0.0143], ["C", 0.9977, 0.336, 0.0134], ["Si", 0.1671, 0.6666, 0.0562], ["Si", 0.3322, 0.999, 0.0567], ["Si", 0.1662, 0.1667, 0.0568], ["Si", 0.3322, 0.4994, 0.0563], ["Si", 0.4987, 0.833, 0.0561], ["Si", 0.4997, 0.3336, 0.0572], ["Si", 0.666, 0.6667, 0.0579], ["Si", 0.833, 1.0, 0.0569], ["Si", 0.6666, 0.1662, 0.0567], ["Si", 0.8327, 0.4991, 0.0568], ["Si", 0.9999, 0.8343, 0.0569], ["Si", 0.9997, 0.3343, 0.0564], ["C", 0.1667, 0.5, 0.0708], ["C", 0.3333, 0.8333, 0.0708], ["C", 0.1667, 1.0, 0.0708], ["C", 0.3333, 0.3333, 0.0708], ["C", 0.5, 0.6667, 0.0708], ["C", 0.5, 0.1667, 0.0708], ["C", 0.6667, 0.5, 0.0708], ["C", 0.8333, 0.8333, 0.0708], ["C", 0.6667, 1.0, 0.0708], ["C", 0.8333, 0.3333, 0.0708], ["C", 0.0, 0.6667, 0.0708], ["C", 0.0, 0.1667, 0.0708], ["Si", 0.1667, 0.5, 0.1135], ["Si", 0.3333, 0.8333, 0.1135], ["Si", 0.1667, 1.0, 0.1135], ["Si", 0.3333, 0.3333, 0.1135], ["Si", 0.5, 0.6667, 0.1135], ["Si", 0.5, 0.1667, 0.1135], ["Si", 0.6667, 0.5, 0.1135], ["Si", 0.8333, 0.8333, 0.1135], ["Si", 0.6667, 1.0, 0.1135], ["Si", 0.8333, 0.3333, 0.1135], ["Si", 0.0, 0.6667, 0.1135], ["Si", 0.0, 0.1667, 0.1135], ["C", 0.1667, 0.6667, 0.1277], ["C", 0.3333, 0.0, 0.1277], ["C", 0.1667, 0.1667, 0.1277], ["C", 0.3333, 0.5, 0.1277], ["C", 0.5, 0.8333, 0.1277], ["C", 0.5, 0.3333, 0.1277], ["C", 0.6667, 0.6667, 0.1277], ["C", 0.8333, 0.0, 0.1277], ["C", 0.6667, 0.1667, 0.1277], ["C", 0.8333, 0.5, 0.1277], ["C", 0.0, 0.8333, 0.1277], ["C", 0.0, 0.3333, 0.1277], ["Si", 0.1667, 0.6667, 0.1703], ["Si", 0.3333, 0.0, 0.1703], ["Si", 0.1667, 0.1667, 0.1703], ["Si", 0.3333, 0.5, 0.1703], ["Si", 0.5, 0.8333, 0.1703], ["Si", 0.5, 0.3333, 0.1703], ["Si", 0.6667, 0.6667, 0.1703], ["Si", 0.8333, 0.0, 0.1703], ["Si", 0.6667, 0.1667, 0.1703], ["Si", 0.8333, 0.5, 0.1703], ["Si", 0.0, 0.8333, 0.1703], ["Si", 0.0, 0.3333, 0.1703], ["C", 1.0, 0.5, 0.1843], ["C", 0.1667, 0.8333, 0.1843], ["C", 0.0, 0.0, 0.1843], ["C", 0.1667, 0.3333, 0.1843], ["C", 0.3333, 0.6667, 0.1843], ["C", 0.3333, 0.1667, 0.1843], ["C", 0.5, 0.5, 0.1843], ["C", 0.6667, 0.8333, 0.1843], ["C", 0.5, 1.0, 0.1843], ["C", 0.6667, 0.3333, 0.1843], ["C", 0.8333, 0.6667, 0.1843], ["C", 0.8333, 0.1667, 0.1843], ["Si", 1.0, 0.5, 0.227], ["Si", 0.1667, 0.8333, 0.227], ["Si", 0.0, 0.0, 0.227], ["Si", 0.1667, 0.3333, 0.227], ["Si", 0.3333, 0.6667, 0.227], ["Si", 0.3333, 0.1667, 0.227], ["Si", 0.5, 0.5, 0.227], ["Si", 0.6667, 0.8333, 0.227], ["Si", 0.5, 1.0, 0.227], ["Si", 0.6667, 0.3333, 0.227], ["Si", 0.8333, 0.6667, 0.227], ["Si", 0.8333, 0.1667, 0.227], ["C", 0.1667, 0.6667, 0.2412], ["C", 0.3333, 0.0, 0.2412], ["C", 0.1667, 0.1667, 0.2412], ["C", 0.3333, 0.5, 0.2412], ["C", 0.5, 0.8333, 0.2412], ["C", 0.5, 0.3333, 0.2412], ["C", 0.6667, 0.6667, 0.2412], ["C", 0.8333, 0.0, 0.2412], ["C", 0.6667, 0.1667, 0.2412], ["C", 0.8333, 0.5, 0.2412], ["C", 0.0, 0.8333, 0.2412], ["C", 0.0, 0.3333, 0.2412], ["H", 0.1667, 0.6667, 0.2654], ["H", 0.3333, 0.0, 0.2654], ["H", 0.1667, 0.1667, 0.2654], ["H", 0.3333, 0.5, 0.2654], ["H", 0.5, 0.8333, 0.2654], ["H", 0.5, 0.3333, 0.2654], ["H", 0.6667, 0.6667, 0.2654], ["H", 0.8333, 0.0, 0.2654], ["H", 0.6667, 0.1667, 0.2654], ["H", 0.8333, 0.5, 0.2654], ["H", 0.0, 0.8333, 0.2654], ["H", 0.0, 0.3333, 0.2654], ["O", 0.6441, 0.044, 0.7043], ["O", 0.4449, 0.3395, 0.8732], ["O", 0.961, 0.0483, 0.7468], ["Si", 0.8227, 0.5116, 0.6675], ["O", 0.9495, 0.0207, 0.8601], ["O", 0.6628, 0.1418, 0.8164], ["O", 0.5208, 0.7154, 0.7055], ["O", 0.1331, 0.8128, 0.9629], ["O", 0.513, 0.5183, 0.6526], ["O", 0.6883, 0.9129, 0.7603], ["O", 0.0619, 0.6927, 0.8409], ["Si", 0.2386, 0.932, 0.7439], ["O", 0.1616, 0.1534, 0.7038], ["O", 0.5975, 0.1216, 0.7594], ["Ta", 0.2572, 0.8381, 0.8508], ["O", 0.301, 0.4384, 0.8455], ["Si", 0.9355, 0.9626, 0.8258], ["Si", 0.687, 0.6712, 0.8437], ["O", 0.3215, 0.1477, 0.6557], ["O", 0.6788, 0.3958, 0.765], ["O", 0.6362, 0.3073, 0.9641], ["O", 0.3512, 0.2474, 0.8161], ["Si", 0.5777, 0.8441, 0.8834], ["O", 0.2681, 0.5092, 0.902], ["Ta", 0.548, 0.7278, 0.7455], ["Si", 0.661, 0.125, 0.8526], ["O", 0.2179, 0.3701, 0.6558], ["O", 0.7346, 0.9452, 0.8991], ["O", 0.0718, 0.4586, 0.8553], ["Si", 0.3152, 0.6504, 0.924], ["O", 0.9965, 0.5279, 0.9621], ["O", 0.5948, 0.7338, 0.8608], ["Si", 0.2402, 0.5221, 0.8659], ["O", 0.094, 0.9989, 0.815], ["O", 0.6065, 0.2324, 0.8626], ["Ta", 0.7414, 0.2756, 0.7845], ["O", 0.8097, 0.6666, 0.9665], ["O", 0.6686, 0.8762, 0.6557], ["Si", 0.2626, 0.0786, 0.8044], ["O", 0.8826, 0.4309, 0.811], ["Si", 0.2006, 0.647, 0.7696], ["O", 0.3649, 0.6764, 0.7625], ["Ta", 0.6156, 0.4372, 0.7267], ["O", 0.6911, 0.4275, 0.9052], ["O", 0.0066, 0.9922, 0.6549], ["O", 0.9695, 0.509, 0.6566], ["Si", 0.5488, 0.0947, 0.7248], ["O", 0.5546, 0.2438, 0.7142], ["O", 0.3484, 0.1681, 0.9646], ["O", 0.7855, 0.5193, 0.703], ["O", 0.6204, 0.605, 0.7515], ["O", 0.8347, 0.6579, 0.6532], ["Si", 0.669, 0.669, 0.9522], ["O", 0.3183, 0.6968, 0.8594], ["O", 0.3298, 0.6435, 0.9607], ["Si", 0.5528, 0.2949, 0.8892], ["O", 0.5676, 0.5208, 0.8274], ["O", 0.2338, 0.5289, 0.7059], ["O", 0.1909, 0.7913, 0.765], ["O", 0.1858, 0.6843, 0.9191], ["Si", 0.6602, 0.0175, 0.6687], ["Si", 0.4896, 0.167, 0.9503], ["Si", 0.783, 0.6006, 0.9013], ["O", 0.8512, 0.1651, 0.9631], ["O", 0.9876, 0.1639, 0.9121], ["O", 0.8081, 0.7939, 0.8218], ["O", 0.1757, 0.3319, 0.7486], ["O", 0.2405, 0.9222, 0.8823], ["O", 0.1371, 0.3075, 0.9623], ["Si", 0.1128, 0.4215, 0.7286], ["O", 0.6897, 0.6672, 0.9168], ["Si", 0.4151, 0.3834, 0.8398], ["Si", 0.0726, 0.1891, 0.7274], ["O", 0.8806, 0.0473, 0.8043], ["O", 0.1654, 0.8538, 0.655], ["Si", 0.9931, 0.1646, 0.9484], ["O", 0.8083, 0.1549, 0.6551], ["O", 0.072, 0.52, 0.7494], ["O", 0.4916, 0.0228, 0.9629], ["O", 0.6676, 0.8122, 0.9645], ["Si", 0.058, 0.6724, 0.9401], ["Si", 0.8445, 0.0533, 0.7694], ["O", 0.4563, 0.437, 0.7083], ["O", 0.9912, 0.2727, 0.7119], ["Si", 0.8774, 0.0789, 0.8845], ["O", 0.5166, 0.0094, 0.6533], ["O", 0.3827, 0.9646, 0.7249], ["O", 0.8652, 0.2165, 0.7674], ["O", 0.5235, 0.5241, 0.9645], ["O", 0.6864, 0.363, 0.6538], ["O", 0.3287, 0.9858, 0.8199], ["O", 0.1681, 0.5904, 0.8037], ["O", 0.2657, 0.0627, 0.7675], ["O", 0.7855, 0.6382, 0.8663], ["Ta", 0.3749, 0.5272, 0.6796], ["Ta", 0.1605, 0.0062, 0.6784], ["O", 0.36, 0.6657, 0.6537], ["O", 0.5454, 0.9574, 0.8631], ["O", 0.1266, 0.9022, 0.7165], ["O", 0.9955, 0.0234, 0.963], ["O", 0.4702, 0.7765, 0.9117], ["Si", 0.0345, 0.5367, 0.8277], ["O", 0.8189, 0.1732, 0.8667], ["O", 0.9399, 0.6641, 0.9163], ["O", 0.4789, 0.1717, 0.9147]]}, "structure_after_r2scan": {"lattice_angstrom": [[9.228, 5.328, 0.0], [-9.228, 5.328, 0.0], [0.0, 0.0, 44.362]], "sites_fractional": [["Si", 0.9982, 0.5028, 0.6193], ["Si", 0.1687, 0.835, 0.6178], ["Si", 0.0019, 0.0007, 0.6174], ["Si", 0.1781, 0.3407, 0.6193], ["Si", 0.3398, 0.6683, 0.6177], ["Si", 0.3346, 0.166, 0.618], ["Si", 0.5052, 0.5048, 0.616], ["Si", 0.6682, 0.8407, 0.6185], ["Si", 0.5016, 0.0024, 0.6163], ["Si", 0.6693, 0.3369, 0.6165], ["Si", 0.8352, 0.6691, 0.6163], ["Si", 0.834, 0.1688, 0.6182], ["C", 0.1687, 0.6671, 0.6054], ["C", 0.3349, 0.001, 0.6034], ["C", 0.1688, 0.1693, 0.6045], ["C", 0.3375, 0.5029, 0.6022], ["C", 0.5018, 0.836, 0.603], ["C", 0.5006, 0.3335, 0.6039], ["C", 0.6709, 0.6743, 0.6037], ["C", 0.8369, 0.0034, 0.604], ["C", 0.6691, 0.1702, 0.603], ["C", 0.8354, 0.5025, 0.6022], ["C", 0.0023, 0.8351, 0.6033], ["C", 0.0044, 0.3368, 0.6066], ["Si", 0.1667, 0.6664, 0.5617], ["Si", 0.3335, 1.0, 0.561], ["Si", 0.167, 0.1674, 0.5615], ["Si", 0.3337, 0.5002, 0.5606], ["Si", 0.5002, 0.8333, 0.5609], ["Si", 0.4995, 0.3326, 0.561], ["Si", 0.6674, 0.6688, 0.561], ["Si", 0.8339, 0.0003, 0.5613], ["Si", 0.6672, 0.1674, 0.5608], ["Si", 0.8339, 0.5003, 0.5605], ["Si", 0.0003, 0.8335, 0.5609], ["Si", 0.0009, 0.334, 0.5621], ["C", 0.1667, 0.5, 0.5469], ["C", 0.3333, 0.8333, 0.5469], ["C", 0.1667, 1.0, 0.5469], ["C", 0.3333, 0.3333, 0.5469], ["C", 0.5, 0.6667, 0.5469], ["C", 0.5, 0.1667, 0.5469], ["C", 0.6667, 0.5, 0.5469], ["C", 0.8333, 0.8333, 0.5469], ["C", 0.6667, 1.0, 0.5469], ["C", 0.8333, 0.3333, 0.5469], ["C", 0.0, 0.6667, 0.5469], ["C", 0.0, 0.1667, 0.5469], ["Si", 0.1667, 0.5, 0.5042], ["Si", 0.3333, 0.8333, 0.5042], ["Si", 0.1667, 1.0, 0.5042], ["Si", 0.3333, 0.3333, 0.5042], ["Si", 0.5, 0.6667, 0.5042], ["Si", 0.5, 0.1667, 0.5042], ["Si", 0.6667, 0.5, 0.5042], ["Si", 0.8333, 0.8333, 0.5042], ["Si", 0.6667, 1.0, 0.5042], ["Si", 0.8333, 0.3333, 0.5042], ["Si", 0.0, 0.6667, 0.5042], ["Si", 0.0, 0.1667, 0.5042], ["C", 0.1667, 0.6667, 0.49], ["C", 0.3333, 0.0, 0.49], ["C", 0.1667, 0.1667, 0.49], ["C", 0.3333, 0.5, 0.49], ["C", 0.5, 0.8333, 0.49], ["C", 0.5, 0.3333, 0.49], ["C", 0.6667, 0.6667, 0.49], ["C", 0.8333, 0.0, 0.49], ["C", 0.6667, 0.1667, 0.49], ["C", 0.8333, 0.5, 0.49], ["C", 0.0, 0.8333, 0.49], ["C", 0.0, 0.3333, 0.49], ["Si", 0.1667, 0.6667, 0.4475], ["Si", 0.3333, 0.0, 0.4475], ["Si", 0.1667, 0.1667, 0.4475], ["Si", 0.3333, 0.5, 0.4475], ["Si", 0.5, 0.8333, 0.4475], ["Si", 0.5, 0.3333, 0.4475], ["Si", 0.6667, 0.6667, 0.4475], ["Si", 0.8333, 0.0, 0.4475], ["Si", 0.6667, 0.1667, 0.4475], ["Si", 0.8333, 0.5, 0.4475], ["Si", 0.0, 0.8333, 0.4475], ["Si", 0.0, 0.3333, 0.4475], ["C", 1.0, 0.5, 0.4334], ["C", 0.1667, 0.8333, 0.4334], ["C", 0.0, 0.0, 0.4334], ["C", 0.1667, 0.3333, 0.4334], ["C", 0.3333, 0.6667, 0.4334], ["C", 0.3333, 0.1667, 0.4334], ["C", 0.5, 0.5, 0.4334], ["C", 0.6667, 0.8333, 0.4334], ["C", 0.5, 1.0, 0.4334], ["C", 0.6667, 0.3333, 0.4334], ["C", 0.8333, 0.6667, 0.4334], ["C", 0.8333, 0.1667, 0.4334], ["Si", 1.0, 0.5, 0.3907], ["Si", 0.1667, 0.8333, 0.3907], ["Si", 0.0, 0.0, 0.3907], ["Si", 0.1667, 0.3333, 0.3907], ["Si", 0.3333, 0.6667, 0.3907], ["Si", 0.3333, 0.1667, 0.3907], ["Si", 0.5, 0.5, 0.3907], ["Si", 0.6667, 0.8333, 0.3907], ["Si", 0.5, 1.0, 0.3907], ["Si", 0.6667, 0.3333, 0.3907], ["Si", 0.8333, 0.6667, 0.3907], ["Si", 0.8333, 0.1667, 0.3907], ["C", 0.1667, 0.6667, 0.3765], ["C", 0.3333, 0.0, 0.3765], ["C", 0.1667, 0.1667, 0.3765], ["C", 0.3333, 0.5, 0.3765], ["C", 0.5, 0.8333, 0.3765], ["C", 0.5, 0.3333, 0.3765], ["C", 0.6667, 0.6667, 0.3765], ["C", 0.8333, 0.0, 0.3765], ["C", 0.6667, 0.1667, 0.3765], ["C", 0.8333, 0.5, 0.3765], ["C", 0.0, 0.8333, 0.3765], ["C", 0.0, 0.3333, 0.3765], ["H", 0.1667, 0.6667, 0.3524], ["H", 0.3333, 0.0, 0.3524], ["H", 0.1667, 0.1667, 0.3524], ["H", 0.3333, 0.5, 0.3524], ["H", 0.5, 0.8333, 0.3524], ["H", 0.5, 0.3333, 0.3524], ["H", 0.6667, 0.6667, 0.3524], ["H", 0.8333, 0.0, 0.3524], ["H", 0.6667, 0.1667, 0.3524], ["H", 0.8333, 0.5, 0.3524], ["H", 0.0, 0.8333, 0.3524], ["H", 0.0, 0.3333, 0.3524], ["Si", 0.9972, 0.5012, 0.999], ["Si", 0.1603, 0.8278, 0.9994], ["Si", 0.9968, 0.9982, 0.0], ["Si", 0.1611, 0.3277, 0.9991], ["Si", 0.3302, 0.6591, 0.9978], ["Si", 0.3304, 0.1637, 0.0011], ["Si", 0.4994, 0.4978, 0.0012], ["Si", 0.6653, 0.8297, 0.0008], ["Si", 0.4957, 0.9974, 1.0], ["Si", 0.6612, 0.328, 0.0006], ["Si", 0.8282, 0.6639, 0.0027], ["Si", 0.8319, 0.1639, 0.9998], ["C", 0.1665, 0.6642, 0.0133], ["C", 0.3278, 0.9946, 0.0142], ["C", 0.1642, 0.1641, 0.0141], ["C", 0.3293, 0.4945, 0.013], ["C", 0.4961, 0.8294, 0.0123], ["C", 0.4972, 0.3312, 0.015], ["C", 0.6629, 0.6644, 0.0165], ["C", 0.8304, 0.9974, 0.0144], ["C", 0.6652, 0.1628, 0.014], ["C", 0.8296, 0.496, 0.0139], ["C", 0.9974, 0.8321, 0.0141], ["C", 0.9975, 0.3338, 0.0133], ["Si", 0.1672, 0.6662, 0.0562], ["Si", 0.3318, 0.9984, 0.0566], ["Si", 0.1664, 0.1664, 0.0567], ["Si", 0.3321, 0.4986, 0.0562], ["Si", 0.4989, 0.8325, 0.0561], ["Si", 0.4996, 0.3333, 0.0571], ["Si", 0.6659, 0.6663, 0.0578], ["Si", 0.8327, 0.9994, 0.0568], ["Si", 0.6668, 0.1659, 0.0566], ["Si", 0.8325, 0.4986, 0.0567], ["Si", 0.9999, 0.8339, 0.0568], ["Si", 0.9996, 0.3339, 0.0562], ["C", 0.1667, 0.5, 0.0708], ["C", 0.3333, 0.8333, 0.0708], ["C", 0.1667, 1.0, 0.0708], ["C", 0.3333, 0.3333, 0.0708], ["C", 0.5, 0.6667, 0.0708], ["C", 0.5, 0.1667, 0.0708], ["C", 0.6667, 0.5, 0.0708], ["C", 0.8333, 0.8333, 0.0708], ["C", 0.6667, 1.0, 0.0708], ["C", 0.8333, 0.3333, 0.0708], ["C", 0.0, 0.6667, 0.0708], ["C", 0.0, 0.1667, 0.0708], ["Si", 0.1667, 0.5, 0.1135], ["Si", 0.3333, 0.8333, 0.1135], ["Si", 0.1667, 1.0, 0.1135], ["Si", 0.3333, 0.3333, 0.1135], ["Si", 0.5, 0.6667, 0.1135], ["Si", 0.5, 0.1667, 0.1135], ["Si", 0.6667, 0.5, 0.1135], ["Si", 0.8333, 0.8333, 0.1135], ["Si", 0.6667, 1.0, 0.1135], ["Si", 0.8333, 0.3333, 0.1135], ["Si", 0.0, 0.6667, 0.1135], ["Si", 0.0, 0.1667, 0.1135], ["C", 0.1667, 0.6667, 0.1277], ["C", 0.3333, 0.0, 0.1277], ["C", 0.1667, 0.1667, 0.1277], ["C", 0.3333, 0.5, 0.1277], ["C", 0.5, 0.8333, 0.1277], ["C", 0.5, 0.3333, 0.1277], ["C", 0.6667, 0.6667, 0.1277], ["C", 0.8333, 0.0, 0.1277], ["C", 0.6667, 0.1667, 0.1277], ["C", 0.8333, 0.5, 0.1277], ["C", 0.0, 0.8333, 0.1277], ["C", 0.0, 0.3333, 0.1277], ["Si", 0.1667, 0.6667, 0.1703], ["Si", 0.3333, 0.0, 0.1703], ["Si", 0.1667, 0.1667, 0.1703], ["Si", 0.3333, 0.5, 0.1703], ["Si", 0.5, 0.8333, 0.1703], ["Si", 0.5, 0.3333, 0.1703], ["Si", 0.6667, 0.6667, 0.1703], ["Si", 0.8333, 0.0, 0.1703], ["Si", 0.6667, 0.1667, 0.1703], ["Si", 0.8333, 0.5, 0.1703], ["Si", 0.0, 0.8333, 0.1703], ["Si", 0.0, 0.3333, 0.1703], ["C", 1.0, 0.5, 0.1843], ["C", 0.1667, 0.8333, 0.1843], ["C", 0.0, 0.0, 0.1843], ["C", 0.1667, 0.3333, 0.1843], ["C", 0.3333, 0.6667, 0.1843], ["C", 0.3333, 0.1667, 0.1843], ["C", 0.5, 0.5, 0.1843], ["C", 0.6667, 0.8333, 0.1843], ["C", 0.5, 1.0, 0.1843], ["C", 0.6667, 0.3333, 0.1843], ["C", 0.8333, 0.6667, 0.1843], ["C", 0.8333, 0.1667, 0.1843], ["Si", 1.0, 0.5, 0.227], ["Si", 0.1667, 0.8333, 0.227], ["Si", 0.0, 0.0, 0.227], ["Si", 0.1667, 0.3333, 0.227], ["Si", 0.3333, 0.6667, 0.227], ["Si", 0.3333, 0.1667, 0.227], ["Si", 0.5, 0.5, 0.227], ["Si", 0.6667, 0.8333, 0.227], ["Si", 0.5, 1.0, 0.227], ["Si", 0.6667, 0.3333, 0.227], ["Si", 0.8333, 0.6667, 0.227], ["Si", 0.8333, 0.1667, 0.227], ["C", 0.1667, 0.6667, 0.2412], ["C", 0.3333, 0.0, 0.2412], ["C", 0.1667, 0.1667, 0.2412], ["C", 0.3333, 0.5, 0.2412], ["C", 0.5, 0.8333, 0.2412], ["C", 0.5, 0.3333, 0.2412], ["C", 0.6667, 0.6667, 0.2412], ["C", 0.8333, 0.0, 0.2412], ["C", 0.6667, 0.1667, 0.2412], ["C", 0.8333, 0.5, 0.2412], ["C", 0.0, 0.8333, 0.2412], ["C", 0.0, 0.3333, 0.2412], ["H", 0.1667, 0.6667, 0.2654], ["H", 0.3333, 0.0, 0.2654], ["H", 0.1667, 0.1667, 0.2654], ["H", 0.3333, 0.5, 0.2654], ["H", 0.5, 0.8333, 0.2654], ["H", 0.5, 0.3333, 0.2654], ["H", 0.6667, 0.6667, 0.2654], ["H", 0.8333, 0.0, 0.2654], ["H", 0.6667, 0.1667, 0.2654], ["H", 0.8333, 0.5, 0.2654], ["H", 0.0, 0.8333, 0.2654], ["H", 0.0, 0.3333, 0.2654], ["O", 0.6447, 0.0364, 0.7041], ["O", 0.4527, 0.3246, 0.873], ["O", 0.9693, 0.0364, 0.7485], ["Si", 0.8216, 0.5066, 0.6673], ["O", 0.9514, 0.9967, 0.8612], ["O", 0.662, 0.1268, 0.8164], ["O", 0.522, 0.7053, 0.7062], ["O", 0.136, 0.8084, 0.9626], ["O", 0.5145, 0.516, 0.6523], ["O", 0.6946, 0.9008, 0.7604], ["O", 0.0645, 0.6777, 0.8429], ["Si", 0.2376, 0.9182, 0.7436], ["O", 0.1733, 0.1474, 0.7052], ["O", 0.6022, 0.11, 0.7595], ["Ta", 0.2628, 0.8221, 0.8508], ["O", 0.3008, 0.4176, 0.8468], ["Si", 0.9376, 0.9423, 0.8265], ["Si", 0.6873, 0.6534, 0.8436], ["O", 0.321, 0.144, 0.6551], ["O", 0.686, 0.3837, 0.7643], ["O", 0.6347, 0.3019, 0.9641], ["O", 0.3526, 0.2284, 0.8166], ["Si", 0.5788, 0.8275, 0.8833], ["O", 0.2658, 0.4944, 0.903], ["Ta", 0.5492, 0.7163, 0.7462], ["Si", 0.6651, 0.1087, 0.8524], ["O", 0.2187, 0.365, 0.6556], ["O", 0.735, 0.9291, 0.8991], ["O", 0.074, 0.441, 0.8555], ["Si", 0.314, 0.6384, 0.9244], ["O", 0.9974, 0.5235, 0.9621], ["O", 0.5971, 0.7194, 0.8603], ["Si", 0.2415, 0.5046, 0.8667], ["O", 0.0958, 0.9779, 0.8156], ["O", 0.6198, 0.2207, 0.8642], ["Ta", 0.7449, 0.2631, 0.7849], ["O", 0.8105, 0.6637, 0.9662], ["O", 0.6676, 0.8717, 0.6554], ["Si", 0.2639, 0.0596, 0.8047], ["O", 0.8858, 0.4176, 0.8118], ["Si", 0.2015, 0.6349, 0.7701], ["O", 0.3657, 0.6659, 0.763], ["Ta", 0.6153, 0.4255, 0.7268], ["O", 0.6961, 0.4163, 0.9061], ["O", 0.0102, 0.9916, 0.655], ["O", 0.9684, 0.5051, 0.6563], ["Si", 0.549, 0.0838, 0.7252], ["O", 0.5504, 0.2308, 0.7145], ["O", 0.3481, 0.1634, 0.9644], ["O", 0.7853, 0.5099, 0.703], ["O", 0.6132, 0.587, 0.7521], ["O", 0.8333, 0.6532, 0.6532], ["Si", 0.669, 0.6639, 0.9521], ["O", 0.3218, 0.6783, 0.8593], ["O", 0.3287, 0.6379, 0.961], ["Si", 0.5603, 0.2824, 0.8898], ["O", 0.5667, 0.5041, 0.827], ["O", 0.2361, 0.5159, 0.707], ["O", 0.186, 0.7748, 0.7639], ["O", 0.1862, 0.6743, 0.9187], ["Si", 0.6596, 0.0127, 0.6685], ["Si", 0.4888, 0.1603, 0.9507], ["Si", 0.7839, 0.5893, 0.9019], ["O", 0.8518, 0.1607, 0.9628], ["O", 0.9876, 0.1518, 0.9121], ["O", 0.8101, 0.7742, 0.8216], ["O", 0.1836, 0.3206, 0.7501], ["O", 0.2511, 0.9124, 0.8817], ["O", 0.1366, 0.3025, 0.9621], ["Si", 0.118, 0.4072, 0.7301], ["O", 0.6881, 0.6548, 0.9166], ["Si", 0.4167, 0.3656, 0.8401], ["Si", 0.0814, 0.1767, 0.7292], ["O", 0.884, 0.0298, 0.8055], ["O", 0.1669, 0.8493, 0.6546], ["Si", 0.9933, 0.1585, 0.9485], ["O", 0.8069, 0.1509, 0.6549], ["O", 0.0735, 0.5028, 0.7507], ["O", 0.4908, 0.0167, 0.9632], ["O", 0.6677, 0.8075, 0.964], ["Si", 0.0609, 0.6674, 0.9402], ["Si", 0.8494, 0.0391, 0.7706], ["O", 0.4597, 0.4281, 0.7072], ["O", 0.9979, 0.2577, 0.7135], ["Si", 0.8799, 0.0602, 0.8846], ["O", 0.5166, 0.0062, 0.6532], ["O", 0.384, 0.9517, 0.7255], ["O", 0.8691, 0.2017, 0.7688], ["O", 0.5236, 0.5198, 0.9643], ["O", 0.6855, 0.3594, 0.6534], ["O", 0.3312, 0.9655, 0.819], ["O", 0.1709, 0.5837, 0.8045], ["O", 0.2662, 0.0478, 0.7677], ["O", 0.7836, 0.6195, 0.8665], ["Ta", 0.3758, 0.5207, 0.6793], ["Ta", 0.1631, 0.0008, 0.6779], ["O", 0.3581, 0.6597, 0.654], ["O", 0.5467, 0.9408, 0.8626], ["O", 0.1281, 0.8928, 0.7159], ["O", 0.9958, 0.0181, 0.9631], ["O", 0.4703, 0.7597, 0.9114], ["Si", 0.0369, 0.5233, 0.8288], ["O", 0.8238, 0.1514, 0.865], ["O", 0.9429, 0.6593, 0.9162], ["O", 0.4803, 0.16, 0.915]]}, "definitions": "The barrier for holes is the channel's valence edge less the insulator's, and that for electrons is the insulator's conduction edge less the channel's. By our own rule, the glass's valence edge passes over one filled level for every 20 anions, which in oxides usually puts it 0.2 to 0.7 eV under the highest, and with nitrogen can put it further. Its conduction edge passes over up to as many empty levels that are spread over fewer than ten atoms.", "run_times": ["r²SCAN and HSE06 on the channel's crystal (8 atoms): 8 s on 16 vCPUs (Intel Xeon).", "melt, quench and vibrations of the glass with PET-MAD, 6 runs (124 atoms): 1,035 to 2,204 s each on 4 vCPUs (AMD EPYC, Intel Xeon).", "r²SCAN relaxation of the glass in the DFT code, 6 runs (124 atoms): 179 to 843 s each on 16 vCPUs (AMD EPYC).", "levels of the glass in the DFT code, once with HSE06 and twice with dielectric-dependent PBE0, 6 runs (124 atoms): 319 to 1,192 s each on 16 vCPUs (AMD EPYC, Intel Xeon).", "melt and quench of the insulator on the channel with PET-MAD, 10 runs (273 atoms): 682 to 2,113 s each on 16 vCPUs (AMD EPYC, Intel Xeon).", "r²SCAN relaxation of the stack in the DFT code, 10 runs (369 atoms): 154 to 502 s each on 16 vCPUs (AMD EPYC, Intel Xeon)."]}